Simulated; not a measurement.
{"formula": "Sr6NbO8", "space_group": "Fm-3m", "property": "altermagnetism and spin splitting", "method": {"name": "r²SCAN", "program": "dft", "known_error": "Its classing of a given order agreed with a second analysis for all 137 antiferromagnets in our tests, so it is as sure as the calculated order and structure."}, "notes": ["These values belong to the calculated collinear order, which may well not be the real one, and another order would have others.", "The remaining notes are on the crystal's structure and ground state.", "r²SCAN can choose the wrong magnetic order, or give one to a crystal that really has none."], "caution": "The crystal's structure or ground state is in some doubt; see the notes after the results.", "values": {"is_altermagnet": false, "largest_spin_moment_within_a_sphere_μB": 0.42}, "structure": {"cell": {"a": 10.1}, "sites": [["Sr", "24d", 0, 0.25, 0.25], ["Nb", "4a", 0, 0, 0], ["O", "8c", 0.25, 0.25, 0.25], ["O", "24e", 0.2092, 0, 0]], "relaxed_in": "r²SCAN", "starting_structure": "a calculated one from the Alexandria database"}, "ground_state": {"method": "r²SCAN", "program": "dft", "energy_above_hull_meV_per_atom": 65, "magnetic_order": "antiferromagnetic"}, "notes_on_the_results": {"notes": ["In the calculated order, spins are opposed in 2/3 of the Nb–Nb pairs at 7.14 Å and in none at 10.10 Å. The real crystal's pattern can be another.", "It isn't an altermagnet, since a translation takes one spin's atoms to the other's, which makes the two spins' bands the same at every k-point. None of the orders that were searched is one.", "The remaining notes are on the crystal's structure and ground state.", "A distortion to a lower symmetry strains the crystal by up to 0.6% and shifts atoms by up to 0.07 Å, which is averaged out in the structure that is given.", "Without a U, the gap in r²SCAN of a compound with moments on an open d shell can be several times too narrow."]}}